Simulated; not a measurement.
{"formula": "Sc6PtAl5", "space_group": "Cmmm", "property": "plasma frequency and Fermi velocity", "method": {"name": "r²SCAN", "program": "The DFT code and BoltzTraP2 26.3.1", "known_error": "In our tests on 28 metals, its plasma frequencies missed the measured ones by 13% in the median and were mostly too high, most of all in the magnets Fe and FeSn, at 1.7 and 2.6 times the measured."}, "notes": ["BoltzTraP2 interpolated the bands from 1050 irreducible k-points. The sums over the Fermi surface are at 300 K, without spin–orbit coupling. The plasma frequency is Drude's, unscreened. All electrons are taken to have one mean free path λ, which isn't calculated. Correlations that make electrons heavier are left out."], "structure": {"cell": {"a": 4.775, "b": 14.348, "c": 6.647}, "sites": [["Sc", "4k", 0, 0, 0.2452], ["Sc", "8n", 0, 0.3368, 0.2476], ["Pt", "2b", 0.5, 0, 0], ["Al", "2c", 0.5, 0, 0.5], ["Al", "4i", 0, 0.1699, 0], ["Al", "4j", 0, 0.17, 0.5]], "relaxed_in": "r²SCAN", "starting_structure": "a calculated one from the Alexandria database"}, "values": {"plasma_frequency_eV": 2.36, "rms_fermi_velocity_1e5_m_per_s": 2.76, "resistivity_times_mean_free_path_1e-16_ohm_m2": 27.2, "lowest_plasma_frequency_eV": 2.18, "highest_plasma_frequency_eV": 2.59, "resistivity_times_mean_free_path_along_best_axis_1e-16_ohm_m2": 23.5, "resistivity_times_mean_free_path_along_worst_axis_1e-16_ohm_m2": 34.1}, "ground_state": {"method": "r²SCAN", "program": "dft", "energy_above_hull_meV_per_atom": 57, "magnetic_order": "none"}, "notes_on_the_results": {"notes": ["The plasma frequency is 2.59 eV along a, 2.28 along c and 2.18 along b, with a root mean square of 2.36. On their own k-mesh, these sums have 0.53 states per eV and atom at the Fermi level.", "The resistivity times λ is 23.5 × 10⁻¹⁶ Ω m² along a, 26.0 along c and 34.1 along b, with a harmonic mean of 27.2."]}, "run_times": {"this_property": ["r²SCAN single point with band energies, 7 runs (12 atoms, 192 k-points): from 10 s (bands at 168 k-points) to 33 s (bands at 1,050 k-points) on 16 vCPUs (AMD EPYC), summing to 2.0 min.", "BoltzTraP2, band interpolation and Boltzmann transport, 4 runs (12 atoms, 8 bands): from 2 s (70 irreducible k-points) to 6 s (1,050 irreducible k-points) on 4 vCPUs (AMD EPYC), summing to 13 s.", "Together these used 33 vCPU-minutes."]}}